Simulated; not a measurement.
{"formula": "SrCa2Rh3O8", "space_group": "R3m", "property": "orbital make-up of the electronic states", "method": {"name": "r²SCAN, with Löwdin's projections of the states", "program": "our DFT code", "known_error": "In our tests on 61 crystals, our DFT code and VASP agreed within 0.05 eV on a centre and 1 point on a share nine times in ten, but another choice of orbitals often changes a share by 10 to 60% of itself, and typically moves a centre by 0.1 eV, or by 0.3 for an early metal's d and 0.7 for a metal's p."}, "notes": ["Our DFT code projects the states on free atoms' orbitals, made orthogonal by Löwdin's method, and our own script averages over energy, so counts and shares are approximate.", "A shell's centre is the mean energy of the middle 80% of its filled states, over all its element's atoms, and its marks are the means around their 10% and 90% points. Its count includes its share of the bonds, so a formally empty shell has one too.", "What a shell has below the lowest energy that is counted, as in the 2s bands of N, O and F, is left out, so its count can be short.", "Energies are from the Fermi level, and states are counted down to −12 eV. A shell may have gaps between its marks, so its centre is a mean and needn't be a level. Weight in a distant band can pull a mark far out, and the centre too.", "Densities of states are of both spins, and are converged to about 5%, except beside narrow peaks and in dips. Those at the Fermi level are averaged over about 0.1 eV, so beside a steep edge they take in its tail.", "The rest of the states lies in shells that aren't named, such as most elements' outer s, or in no orbital, as between the atoms. Most metals' empty p shells aren't projected on, so their neighbours' counts and shares take in part of that weight.", "The empty d shells of Sr and Ca are projected on for the shares, and not for the counts.", "The d shells of Sr and Ca are wide enough to take in part of the neighbours' states, so their weight at the Fermi level can be too high.", "The remaining notes are on the crystal's structure and ground state.", "Without a U, r²SCAN can turn an insulating oxide or halide with moments into a metal.", "r²SCAN can give a metal moments that are too large, or that the real one lacks, and can choose the wrong order."], "caution": "The crystal's structure or ground state is in some doubt; see the notes after the results.", "values": {"filled_shells": {"Rh 4d": {"electrons_per_atom": 7.2, "centre_eV": -2.77, "lower_mark_eV": -6.1, "upper_mark_eV": -0.6}, "O 2p": {"electrons_per_atom": 5.0, "centre_eV": -4.0, "lower_mark_eV": -6.0, "upper_mark_eV": -1.5}}, "states_at_the_fermi_level_per_eV_per_atom": 0.085, "mean_states_per_eV_per_atom_in_ranges_from_the_fermi_level": {"−1.5 to 0 eV": 0.75, "−0.3 to 0 eV": 0.24, "0 to 0.3 eV": 0.16, "0 to 1.5 eV": 0.098}, "shares_at_the_fermi_level_percent": {"Rh 4d": 58, "O 2p": 36, "Ca 3d": 1, "Sr 4d": 1, "the rest": 3}, "states_at_the_fermi_level_per_eV_per_atom_of_its_element": {"Sr 4d": 0.013, "Ca 3d": 0.007, "Rh 4d": 0.23, "O 2p": 0.054}}, "structure": {"cell": {"a": 6.416, "c": 15.828}, "sites": [["Sr", "3a", 0, 0, 0], ["Ca", "3a", 0, 0, 0.24], ["Ca", "3a", 0, 0, 0.6196], ["Rh", "9b", 0.1675, 0.8325, 0.4545], ["O", "3a", 0, 0, 0.3899], ["O", "3a", 0, 0, 0.849], ["O", "9b", 0.1444, 0.8556, 0.7231], ["O", "9b", 0.1831, 0.8169, 0.187]], "relaxed_in": "r²SCAN", "starting_structure": "a calculated one from the Alexandria database"}, "ground_state": {"method": "r²SCAN", "program": "our DFT code", "energy_above_hull_meV_per_atom": 86, "magnetic_order": "antiferromagnetic", "kind_of_order_is_decided_in_this_method": false}, "notes_on_the_results": {"notes": ["Within 1.5 eV of the Fermi level the density of states, per eV and atom and averaged over about 0.1 eV, is highest (1.27) at −1.00 eV. It stays above half of that from −1.43 to −0.48 eV. Unaveraged, it is under 0.002, as in a gap or a very light band, from about +0.53 to +1.32 eV.", "The remaining notes are on the crystal's structure and ground state.", "The magnetic order is undecided, since the lowest states are too close to rank with confidence."]}, "run_times": {"this_property": ["Our DFT code, r²SCAN single point with density of states, 2 runs (28 atoms, 7×7×7 k-mesh, 12×12×12 k-mesh for the density of states, spin-polarised): 3.2 to 3.6 min each on 16 vCPUs (AMD EPYC).", "Of these, the runs added for the analysis of the shells (methods run: r²SCAN) used 51 vCPU-minutes.", "Of these, the runs added for the analysis of the Fermi level (methods run: r²SCAN) used 57 vCPU-minutes.", "A calculation may also rest on runs that weren't added for it."]}}